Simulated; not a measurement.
{"formula": "AgCu3O4", "space_group": "P4_2/m", "property": "magnetic ground state among collinear orders", "method": {"name": "r²SCAN", "program": "dft", "known_error": "On insulators without a U in our tests, it told rightly whether a magnet has a net moment or is an antiferromagnet in 124 of 135, missed measured ordered moments by 0.4 μB on average, and gave an order to 9 of 22 that really have none. Its competing phases and elements may have used one too. Put on one zero, their energies agreed within 0.13 meV per atom in nine of ten, but about one magnetic run in fifty ended in another state."}, "notes": ["The moments are spins alone, and a site's is that within a sphere whose radius is about 0.4 of its atom's shortest bond.", "A label such as Cu2 counts that element's sites, in the structure's order.", "r²SCAN binds monovalent Cu in oxides too weakly against divalent Cu and the metal, by about 0.1 eV for each Cu atom in our test against measurement. So it makes Cu₂O unstable against CuO and Cu, though the real one is stable."], "caution": "Some of these results are doubtful; see the notes after them.", "values": {"magnetic_order": "antiferromagnetic", "kind_of_order_is_decided_in_this_method": true, "net_moment_μB_per_formula_unit": 0.0, "site_moments_μB": {"Cu2": [0.52, -0.52], "O": [0.03, -0.03]}, "list_of_orders": [{"order": "spins opposed in none of the Cu2–Cu2 pairs at 2.70 Å, all of the Cu1–Cu2 pairs at 2.84 Å, half at 3.12 Å and none of the Cu2–Cu2 pairs at 3.22 Å", "energy_meV_per_magnetic_atom": -9.3}, {"order": "spins opposed in none of the Cu2–Cu2 pairs at 2.70 Å, half of the Cu1–Cu2 pairs at 2.84 Å, half at 3.12 Å and none of the Cu2–Cu2 pairs at 3.22 Å", "energy_meV_per_magnetic_atom": -5.9}, {"order": "spins opposed in none of the Cu2–Cu2 pairs at 2.70 Å, half of the Cu1–Cu2 pairs at 2.84 Å, half at 3.12 Å and all of the Cu2–Cu2 pairs at 3.22 Å", "energy_meV_per_magnetic_atom": -3.3}, {"order": "spins opposed in none of the Cu2–Cu2 pairs at 2.70 Å, all of the Cu1–Cu2 pairs at 2.84 Å, all at 3.12 Å and none of the Cu2–Cu2 pairs at 3.22 Å", "energy_meV_per_magnetic_atom": 0}, {"order": "spins opposed in all of the Cu2–Cu2 pairs at 2.70 Å, none of the Cu1–Cu2 pairs at 2.84 Å, half at 3.12 Å and none of the Cu2–Cu2 pairs at 3.22 Å", "energy_meV_per_magnetic_atom": 3.8}]}, "structure": {"cell": {"a": 5.78, "c": 5.369}, "sites": [["Ag", "2e", 0, 0, 0.25], ["Cu", "2c", 0, 0.5, 0], ["Cu", "4j", 0.4323, 0.2687, 0], ["O", "8k", 0.1904, 0.3613, 0.2334]], "relaxed_in": "r²SCAN", "starting_structure": "a calculated one, made by putting other elements into a structure from the Materials Project or the Crystallography Open Database and relaxing it with the learned potential PET-OMat"}, "ground_state": {"method": "r²SCAN", "program": "dft", "energy_above_hull_meV_per_atom": 35}, "notes_on_the_results": {"notes": ["By their coarse meshes of k-points, the list's energies can be several meV off.", "Spins are parallel out to 2.79 Å, and opposed in all of the Cu2–Cu2 pairs at 3.20 Å and in all at 3.33 Å.", "This is the lowest state found from 14 collinear starts. The list's distances and energies, per magnetic atom, are from rougher runs with fewer k-points, on the structure relaxed from parallel spins. The order that ends lowest has none of Cu2–Cu2 at 2.70 Å and all at 3.22 Å opposed. With the two compared states relaxed and with the full k-points, this state lies 44 meV per magnetic atom below the state that parallel spins led to. The order that is lowest in the list ends 36 meV per magnetic atom above this one. Some spins of a parallel start turned over by themselves, so there is no relaxed parallel state to compare with. One of the rougher runs did end with its spins parallel, at +19.2 on the list's scale. The list leaves out further states, from −0.3 up. The atoms that count as magnetic here are 2/3 of the Cu.", "This order ends lower than any in the list, after a relaxation that shifts atoms by up to 0.09 Å.", "Without a U, the gap in r²SCAN of a compound with moments on an open d shell can be several times too narrow."]}}